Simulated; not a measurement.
{"formula": "Ba2CrO4", "space_group": "P2_1/c", "property": "effective masses", "method": {"name": "r²SCAN+U without spin–orbit coupling or phonons, as the bare bands' conductivity masses, averaged over each edge's carriers at 300 K", "program": "The DFT code and BoltzTraP2 26.3.1"}, "notes": ["A carrier's mass is the harmonic mean over directions.", "The distance to the next band is the least at one k-point, among the states within 0.1 eV of the edge.", "The masses are averaged over magnetic domains.", "A density-of-states mass is that of one band with both spins which would hold as many carriers.", "The moments are held in their order, which a real crystal may have lost at 300 K. Another order, even of nearly the same energy, can halve or double a heavy mass.", "These masses can depend strongly on the U, and with the same U two codes differed by a quarter in one of our tests. Real carriers in such a crystal may hop as small polarons, which are left out.", "Coordinates of k are in the reciprocal axes of the conventional cell.", "The remaining notes are on the crystal's structure and ground state.", "In our tests on oxides, the gap in r²SCAN with a U missed measured ones by 0.5 eV on average, and was about as often too wide as too narrow.", "r²SCAN+U can choose the wrong magnetic order, or give one to a crystal that really has none.", "With a U, an order of the d orbitals can distort a crystal far more than it really does."], "caution": "Some of these results are doubtful; see the notes after them.", "values": {"electron_mass_mₑ": 1.5, "electron_masses_by_direction_mₑ": {"along b": 1.3, "at 29° from the normal to the ab plane": 1.4, "at 29° from a": 2.0}, "electron_density_of_states_mass_mₑ": 0.88, "effective_density_of_conduction_states_at_300_K_per_cm3": 2.1e+19, "conduction_bottom_at": "Γ", "distance_to_the_next_conduction_band_of_its_spin_eV": 0.18, "distance_to_the_conduction_bottom_of_the_other_spin_eV": 0.18, "hole_mass_mₑ": 9.7, "hole_masses_by_direction_mₑ": {"along a": 4.6, "along b": 17, "normal to the ab plane": 32}, "hole_density_of_states_mass_mₑ": 5.9, "effective_density_of_valence_states_at_300_K_per_cm3": 3.6e+20, "valence_top_at": "near k = (0.03, 0.24, −0.08)", "distance_to_the_next_valence_band_of_its_spin_eV": 0.01, "distance_to_the_valence_top_of_the_other_spin_eV": 0.07}, "structure": {"cell": {"a": 5.972, "b": 7.636, "c": 11.801, "beta": 117.61}, "sites": [["Ba", "4e", 0.0358, 0.0023, 0.3035], ["Ba", "4e", 0.3156, 0.1533, 0.0742], ["Cr", "4e", 0.3367, 0.7184, 0.0803], ["O", "4e", 0.1477, 0.678, 0.6404], ["O", "4e", 0.2198, 0.6847, 0.4246], ["O", "4e", 0.2992, 0.0089, 0.5758], ["O", "4e", 0.3451, 0.217, 0.8346]], "relaxed_in": "r²SCAN+U (U = 1 eV on Cr)", "starting_structure": "a measured one from the Crystallography Open Database"}, "ground_state": {"method": "r²SCAN+U", "program": "dft", "energy_above_hull_meV_per_atom": 0, "magnetic_order": "ferrimagnetic", "kind_of_order_is_decided_in_this_method": false}, "notes_on_the_results": {"notes": ["The valence band comes within 0.02 eV of its top at Γ too.", "The gap of these bands, 1.87 eV, is well under HSE06's, 3.31, but HSE06 can overstate the gaps of such compounds, so either may be the nearer.", "The remaining notes are on the crystal's structure and ground state.", "The crystal's relaxation began in space group Pna2_1 with 28 atoms in the primitive cell, and didn't keep that symmetry.", "The magnetic order is undecided, since the lowest states are too close to rank with confidence."], "on_the_method": {"known_error": "We have no test on magnets or on bands as narrow as its holes', whose masses depend strongly on the functional and the U, and whose real carriers often hop as small polarons."}}, "run_times": {"this_property": ["r²SCAN+U single point with band energies, 6 runs (28 atoms, 90 k-points, spin-polarised): from 45 s (bands at 1 k-point) to 4.5 min (bands at 288 k-points) on 16 vCPUs (AMD EPYC), summing to 17 min.", "BoltzTraP2, band interpolation and Boltzmann transport (28 atoms, 16 bands, 438 irreducible k-points): 8 s on 4 vCPUs (AMD EPYC).", "Together these used 4.6 vCPU-hours."]}}